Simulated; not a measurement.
{"formula": "MnGeO3", "space_group": "R-3", "property": "surface energy and band edges", "of": {"face": "(1 0 -1 1)", "termination": "O, with Ge at 0.47 Å beneath it as cut"}, "method": {"name": "r²SCAN+U (U = 1.7 eV on Mn) on a slab, with HSE06 for the band edges that are marked so", "program": "dft", "known_error": "Magnets with a gap are untested, and on ten faces of other crystals ionisation energies were on average 0.8 eV too low in r²SCAN and 0.4 eV off in HSE06, and up to 1.7 and 1.1 too low. No slab in those tests had a U."}, "notes": ["The slab was started in the crystal's magnetic order, and no other was tried at the face.", "The band edges are the crystal's own, and leave out the face's states in the gap.", "The moments are sizes, for each element's outermost atoms, however deep those lie. Each is within a sphere whose radius is about 0.4 of its atom's shortest bond, so a change in that bond at the face changes the value by that alone.", "The cut breaks 15.9 Ge–O (1.88 to 1.94 Å) and 7.9 Mn–O (2.34 Å) bonds per nm², for the two new faces together.", "With a U, the d or f electrons at a face may have several states, and no other was sought.", "The slab is bare and stoichiometric. A learned potential (PET-OMat) chose its cut and starting positions, from which r²SCAN+U relaxed it, with its middle held. A reconstruction may have been missed.", "The remaining notes are on the crystal's structure and ground state.", "The measured crystal that matches it was made under high pressure, and may be only metastable at normal pressure.", "In our tests on oxides of divalent Mn or Ni, the gap in r²SCAN with a U was mostly too narrow, by up to 1.8 eV.", "r²SCAN+U can choose the wrong magnetic order, or give one to a crystal that really has none."], "values": {"surface_energy_J_per_m2": 1.23, "ionisation_energy_eV": 6.98, "electron_affinity_eV": 4.4, "ionisation_energy_hse06_eV": 7.65, "electron_affinity_hse06_eV": 4.08, "gap_at_face_eV": 2.41, "empty_surface_states_below_conduction_bottom_eV": 0.17, "tensile_surface_stress_averaged_over_directions_N_per_m": 0.5, "outer_atoms_move_out_from_slab_middle_A": {"O": 0.17}, "moment_within_spheres_of_topmost_atoms_μB": {"Mn": 4.05}, "their_moment_within_spheres_in_the_crystal_μB": {"Mn": 4.16}}, "structure": {"cell": {"a": 5.021, "c": 14.395}, "sites": [["Mn", "6c", 0, 0, 0.1363], ["Ge", "6c", 0, 0, 0.3427], ["O", "18f", 0.0128, 0.3824, 0.9261]], "relaxed_in": "r²SCAN+U (U = 1.7 eV on Mn)", "starting_structure": "a measured one from the Crystallography Open Database", "slab": {"atoms": 50, "thickness_A": 20.8, "surface_cell": {"a": 5.02, "b": 5.61, "gamma": 116.6}}}, "ground_state": {"method": "r²SCAN+U", "program": "dft", "energy_above_hull_meV_per_atom": 0, "magnetic_order": "antiferromagnetic"}, "run_times": {"this_property": ["The learned potential PET-OMat, first guess at the structure, which DFT may not use (10 atoms): 9 s on 4 vCPUs (Intel Xeon).", "The learned potential PET-OMat, screening and relaxations of candidate slabs, 3 runs (at most 96 atoms): from 77 s (1 face) to 3.8 min (14 faces) on 16 vCPUs, summing to 6.7 min.", "r²SCAN+U relaxation in a fixed cell, 6 runs (spin-polarised, cell with vacuum): from 19 s (30 atoms, 16 k-points, 5 steps) to 73 s (50 atoms, 12 k-points, 6 steps) on 16 vCPUs (AMD EPYC), summing to 3.9 min.", "r²SCAN+U single point, 5 runs (spin-polarised): from 21 s (10 atoms, 96 k-points) to 36 s (30 atoms, 16 k-points, cell with vacuum) on 4 vCPUs (AMD EPYC), summing to 2.1 min.", "r²SCAN+U single point, 7 runs (spin-polarised, cell with vacuum): from 15 s (30 atoms, 9 k-points) to 56 s (50 atoms, 16 k-points) on 16 vCPUs (AMD EPYC), summing to 3.8 min.", "r²SCAN+U single point with band energies, 3 runs (50 atoms, 16 k-points, spin-polarised, cell with vacuum): from 50 s (bands at 14 k-points) to 2.1 min (bands at 38 k-points) on 16 vCPUs (AMD EPYC), summing to 4.6 min.", "r²SCAN+U single point with band energies (10 atoms, 4×4×4 k-mesh, bands at 1 k-point, spin-polarised): 10 s on 4 vCPUs (AMD EPYC).", "HSE06 single point with band energies (10 atoms, 4×4×4 k-mesh, bands at 3 k-points, spin-polarised): 23 s on 16 vCPUs (AMD EPYC).", "HSE06 single point, 3 runs (30 atoms, 9 k-points, spin-polarised, cell with vacuum): 7.1 to 11 min each on 16 vCPUs (AMD EPYC), summing to 27 min.", "Together these used 12 vCPU-hours.", "These runs were for 3 cuts of its faces together."]}}